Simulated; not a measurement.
{"formula": "MnAuTe4", "space_group": "C2/m", "property": "Mössbauer parameters", "of": {"nucleus": "197Au"}, "method": {"name": "r²SCAN+rVV10", "program": "dft", "known_error": "Those of linear gold(I) were 11 to 38% too small, and those of square-planar gold(III) up to 1.9 mm/s off, most of all where the measured one is near zero. These runs use the DFT code's usual PAW data, as the ground state did."}, "notes": ["The hyperfine field rests on the calculated magnetic order, leaves out its orbital and dipolar parts, which can be as large, and isn't given as a value. It has hardly been tested at this nucleus, and may be several times off.", "Spin–orbit coupling is left out, which can move the gradients at and beside Au and Te. In our tests it moved some heavy elements' by next to nothing, and Bi's in Bi₂Se₃ by over half.", "The gradients are those of the magnetic state, whose order, uneven filling of the orbitals or slight distortion can give a site a gradient or an asymmetry that the structure's symmetry forbids.", "The remaining notes are on the crystal's structure and ground state.", "r²SCAN+rVV10 can give a metal moments that are too large, or that the real one lacks, and can choose the wrong order."], "caution": "The crystal's structure or ground state is in some doubt; see the notes after the results.", "values": {"sites": {"Au": {"isomer_shift_mm_per_s": null, "quadrupole_splitting_mm_per_s": -2.39, "Vzz_1e21_V_per_m2": -22.4, "asymmetry": 0.15, "Vzz_axis": "towards a neighbouring Te", "contact_hyperfine_field_T": null}}}, "structure": {"cell": {"a": 13.257, "b": 4.032, "c": 7.208, "beta": 123.71}, "sites": [["Mn", "2a", 0, 0, 0], ["Au", "2d", 0, 0.5, 0.5], ["Te", "4i", 0.1537, 0, 0.8475], ["Te", "4i", 0.3775, 0, 0.6944]], "relaxed_in": "r²SCAN+rVV10", "starting_structure": "a calculated one from the Alexandria database"}, "ground_state": {"method": "r²SCAN+rVV10", "program": "dft", "energy_above_hull_meV_per_atom": 31, "magnetic_order": "ferromagnetic", "kind_of_order_is_decided_in_this_method": false}, "notes_on_the_results": {"notes": ["The parameters are for atoms at rest. Velocities are for the γ ray of 77.3 keV. The splitting has the sign of eQVzz, for the ground level's tabulated quadrupole moment Q of +547 mb (Stone, IAEA, INDC(NDS)-0833, 2021).", "At Au the isomer shift comes out as +1.78 mm/s.", "At Au the calculation gives a contact hyperfine field of +55.0 T, counted as positive along the crystal's net spin moment.", "By Löwdin's projections in the DFT code, Au's d orbitals hold 9.61 electrons, and dxy + dx²−y² − (dxz + dyz)/2 − dz² is +0.11, with z along the axis of Vzz. These counts move charge from anions to cations, so they compare only between sites with like neighbours, and to about 0.03 electron. A positive imbalance makes Vzz more positive, but uneven p orbitals, which aren't counted, often outweigh it.", "The isomer shift is against a source in Pt, from the density at the nucleus by a straight line that is fitted to the measured shifts of 12 sites. It misses those by nearly a fifth of their range, so the shift isn't given as a value.", "The remaining notes are on the crystal's structure and ground state.", "Another structure of this formula, one built by analogy with a form of AuCrTe₄, in space group P2/m, lies 18 meV per atom below the crystal.", "The magnetic order is undecided, since the lowest states are too close to rank with confidence."]}, "run_times": {"this_property": ["r²SCAN+rVV10 single point with electric field gradients (6 atoms, 2,400 k-points, spin-polarised): 3.5 min on 16 vCPUs (Intel Xeon).", "r²SCAN+rVV10 single point with electric field gradients on a coarser k-mesh as a check (6 atoms, 1,280 k-points, spin-polarised): 97 s on 16 vCPUs (Intel Xeon).", "r²SCAN+rVV10 single point (6 atoms, 576 k-points, spin-polarised): 34 s on 16 vCPUs (AMD EPYC).", "Together these used 90 vCPU-minutes."]}}